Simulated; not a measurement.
{"formula": "RaLaAlO4", "space_group": "P2_12_12_1", "property": "relaxed structure and formation energy", "method": {"name": "r²SCAN", "program": "dft", "known_error": "On oxides and halides in our tests, it missed measured formation enthalpies by 0.07 eV per atom and volumes by 1% on average."}, "notes": ["A learned potential took the relaxation's first steps, and DFT finished it. No distortion of lower symmetry was looked for, except any that an order of spins or orbitals brings, so the crystal may be unstable against one.", "The values with spin–orbit coupling rest on a further run, with no atom moved. All the others leave it out.", "The hull is built from a list of measured and predicted phases of these elements, in the same method. Most of those were relaxed by a learned potential and then loosely by DFT, which in a few left the potential's cell as it was.", "A label such as O1 counts that element's sites, in the structure's order.", "The formation energy is relative to bcc Ra, double hcp La, fcc Al and O₂ molecules.", "Our list of phases has no other structure of this formula, so none was compared.", "Nearly all the compounds of Ra from which the hull is built are copies of like elements' compounds, so a missing competing phase is likelier than usual.", "Radium has no stable isotope, so this crystal is radioactive.", "The gap in r²SCAN is typically 20 to 30% too narrow, by our tests."], "structure": {"cell": {"a": 5.884, "b": 7.38, "c": 9.922}, "sites": [["Ra", "4a", 0.0097, 0.0833, 0.4178], ["La", "4a", 0.0111, 0.2473, 0.8028], ["Al", "4a", 0.0197, 0.5254, 0.4179], ["O", "4a", 0.0051, 0.4224, 0.5793], ["O", "4a", 0.131, 0.7419, 0.449], ["O", "4a", 0.2386, 0.4281, 0.3181], ["O", "4a", 0.2401, 0.9899, 0.1688]], "relaxed_in": "r²SCAN", "before_relaxation": {"source": "a guess, made by putting other elements into another crystal's structure, with its cell estimated from like compounds, by learned potentials and a fit to DFT's volumes", "space_group": "P2_12_12_1", "cell": {"a": 5.913, "b": 7.427, "c": 9.976}, "sites": [["Ra", "4a", 0.0095, 0.0794, 0.4149], ["La", "4a", 0.0064, 0.2457, 0.802], ["Al", "4a", 0.0192, 0.5241, 0.4191], ["O", "4a", 0.0057, 0.4292, 0.5834], ["O", "4a", 0.1328, 0.7405, 0.4441], ["O", "4a", 0.2345, 0.4199, 0.3215], ["O", "4a", 0.2431, 0.991, 0.1648]]}}, "values": {"formation_energy_eV_per_atom": -3.35, "energy_above_hull_meV_per_atom": 0, "cohesive_energy_eV_per_atom": 6.26, "band_gap_eV": 4.94, "gap_is_direct": false, "least_direct_gap_eV": 4.96, "density_g_per_cm3": 7.03, "volume_Å3_per_atom": 15.39, "magnetic_order": "none", "formation_energy_with_spin_orbit_eV_per_atom": -3.35, "band_gap_with_spin_orbit_eV": 4.88, "least_direct_gap_with_spin_orbit_eV": 4.88, "dimensions_of_bonding": 3, "is_polar": false, "nearest_neighbours_Å": {"Al–O": 1.75, "La–O": 2.38, "Ra–O": 2.64}, "neighbours": {"Ra": "11 O (9 at 2.64 to 3.07 and 2 at 3.45 to 3.53 Å) and 4 Al at 3.26 to 3.51 Å [1 more O at 3.91 Å]", "La": "8 O at 2.38 to 2.82 Å", "Al": "4 O (1 at 1.75, 1 at 1.77 and 2 at 1.78 Å) [AlO₄ tetrahedron, angles 101 to 123°]", "O1": "1 Al at 1.78 Å, 2 La at 2.57 and 2.67 Å and 3 Ra (1 at 2.92 and 2 at 2.97 Å)", "O2": "1 Al at 1.75 Å, 2 La at 2.56 and 2.60 Å and 1 Ra at 2.64 Å", "O3": "1 Al at 1.78 Å, 2 La at 2.38 and 2.82 Å and 3 Ra (1 at 2.99, 1 at 3.04 and 1 at 3.07 Å)", "O4": "1 Al at 1.77 Å, 2 La at 2.53 and 2.64 Å and 3 Ra (1 at 2.90, 1 at 2.94 and 1 at 3.45 Å)"}, "shortest_distances_of_other_pairs_Å": {"La–Al": 3.22, "Ra–La": 3.72, "La–La": 3.84}, "lowest_mixture_of_other_formulas": [{"formula": "La2O3", "space_group": "P-3m1", "share_of_atoms": 0.357, "formation_energy_eV_per_atom": -3.683, "structure_is_from": "the Materials Project"}, {"formula": "RaAl2O4", "space_group": "P6_322", "share_of_atoms": 0.333, "formation_energy_eV_per_atom": -3.29, "structure_is_by_analogy": true}, {"formula": "Ra4Al2O7", "space_group": "Cmce", "share_of_atoms": 0.309, "formation_energy_eV_per_atom": -2.985, "structure_is_by_analogy": true}], "energy_above_that_mixture_meV_per_atom": -14}, "notes_on_the_results": {"notes": ["Through its 11 O, Ra shares faces with 2 Ra, 6 La and 2 Al, edges with 2 Ra and 2 Al, and corners with 8 Ra, 3 La and 1 Al. Through its 8 O, La shares faces with 6 Ra and 2 La, edges with 2 Al, and corners with 3 Ra, 2 La and 4 Al. Through its 4 O, Al shares faces with 2 Ra, edges with 2 Ra and 2 La, and corners with 1 Ra and 4 La.", "The relaxed crystal is itself among the listed phases, one built by analogy with a form of BaLaAlO₄.", "No moments survive from a start with parallel spins.", "The band gap is indirect, from the zone-boundary point k = (0.5, 0, 0.5) to Γ. The least direct gap lies at Γ. Here k is in the reciprocal axes of the conventional cell."]}, "run_times": {"relaxation_and_ground_state": ["The learned potential PET-MAD, first guess at the structure, which DFT may not use (28 atoms): 17 s on 4 vCPUs (AMD EPYC).", "r²SCAN single point, 2 runs (28 atoms): 55 s (18 k-points) and 3.0 min (24 k-points, spin-polarised) on 4 vCPUs (Intel Xeon).", "r²SCAN single point (28 atoms, 90 k-points): 23 s on 16 vCPUs (Intel Xeon).", "r²SCAN relaxation (28 atoms, 24 k-points, 9 steps): 95 s on 16 vCPUs (Intel Xeon).", "r²SCAN single point with band energies, 2 runs (28 atoms, 24 k-points): 22 s (bands at 18 k-points) and 50 s (bands at 58 k-points) on 16 vCPUs (Intel Xeon).", "r²SCAN+SOC single point with band energies (28 atoms, 18 k-points, bands at 12 k-points): 3.0 min on 16 vCPUs (Intel Xeon).", "Together these used 1.9 vCPU-hours."]}}